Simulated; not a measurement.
{"formula": "Cu[B(OH)4]Cl", "space_group": "P4/n", "property": "surface energy and band edges", "of": {"face": "(0 0 1)", "termination": "Cl, with 4 H at 0.64 Å beneath it as cut"}, "method": {"name": "r²SCAN on a slab, with HSE06 for the band edges that are marked so", "program": "dft", "known_error": "Magnets with a gap are untested, and on ten faces of other crystals ionisation energies were on average 0.8 eV too low in r²SCAN and 0.4 eV off in HSE06, and up to 1.7 and 1.1 too low."}, "notes": ["The slab was started in the crystal's magnetic order, and no other was tried at the face.", "The band edges are the crystal's own, and leave out the face's states in the gap.", "The moments are sizes, for each element's outermost atoms, however deep those lie. Each is within a sphere whose radius is about 0.4 of its atom's shortest bond, so a change in that bond at the face changes the value by that alone.", "The cut breaks 5.3 Cu–Cl (2.92 Å) bonds per nm², for the two new faces together.", "The slab's atoms weren't shaken in DFT, so any distortion that orders the orbitals at the face may have been missed. In our tests with a U on six faces whose ions have a choice of orbitals, shaking lowered two surface energies, by 12 and 23%.", "The slab is bare and stoichiometric. A learned potential (PET-OMat) chose its cut and starting positions, from which r²SCAN relaxed it, with its middle held. A reconstruction may have been missed.", "The remaining notes are on the crystal's structure and ground state.", "r²SCAN can choose the wrong magnetic order, or give one to a crystal that really has none."], "caution": "Some of these results are doubtful; see the notes after them.", "values": {"surface_energy_J_per_m2": 0.095, "ionisation_energy_eV": 6.89, "electron_affinity_eV": 5.41, "ionisation_energy_hse06_eV": 8.1, "electron_affinity_hse06_eV": 4.07, "gap_at_face_eV": 1.38, "filled_surface_states_above_valence_top_eV": 0.1, "tensile_surface_stress_averaged_over_directions_N_per_m": 0.1, "outer_atoms_move_out_from_slab_middle_A": {"Cl": -0.08}, "moment_within_spheres_of_topmost_atoms_μB": {"Cu": 0.72}, "their_moment_within_spheres_in_the_crystal_μB": {"Cu": 0.73}}, "structure": {"origin_choice": 2, "cell": {"a": 6.131, "c": 5.672}, "sites": [["Cu", "2c", 0.25, 0.25, 0.1275], ["H", "8g", 0.0651, 0.5941, 0.245], ["B", "2a", 0.25, 0.75, 0], ["O", "8g", 0.0632, 0.8056, 0.8496], ["Cl", "2c", 0.25, 0.25, 0.6426]], "relaxed_in": "r²SCAN", "starting_structure": "a measured one from the Crystallography Open Database", "slab": {"atoms": 132, "thickness_A": 17.0, "surface_cell": {"a": 8.67, "b": 8.67, "gamma": 90.0}}}, "ground_state": {"method": "r²SCAN", "program": "dft", "energy_above_hull_meV_per_atom": 3, "magnetic_order": "antiferromagnetic"}, "notes_on_the_results": {"notes": ["The face is weakly bound and r²SCAN lacks long-range dispersion forces, so its surface energy may be too low.", "The remaining notes are on the crystal's structure and ground state.", "Without a U, the gap in r²SCAN of a compound with moments on an open d shell can be several times too narrow."]}, "run_times": {"this_property": ["The learned potential PET-OMat, first guess at the structure, which DFT may not use (44 atoms): 14 s on 4 vCPUs (AMD EPYC).", "The learned potential PET-OMat, screening and relaxations of candidate slabs, 4 runs: from 7 s (at most 96 atoms) to 21 min (at most 200 atoms, 6 faces) on 16 vCPUs (AMD EPYC), summing to 42 min.", "r²SCAN relaxation in a fixed cell, 6 runs (4 k-points, spin-polarised, cell with vacuum): from 27 s (88 atoms, 4 steps) to 5.7 min (264 atoms, 7 steps) on 16 vCPUs (AMD EPYC), summing to 18 min.", "r²SCAN single point, 12 runs (spin-polarised): from 10 s (44 atoms, 45 k-points) to 4.3 min (264 atoms, 6 k-points, cell with vacuum) on 16 vCPUs (AMD EPYC), summing to 19 min.", "r²SCAN single point with band energies, 4 runs (spin-polarised): from 9 s (44 atoms, 16 k-points, bands at 1 k-point) to 9.4 min (264 atoms, 6 k-points, bands at 14 k-points, cell with vacuum) on 16 vCPUs (AMD EPYC), summing to 20 min.", "HSE06 single point with band energies (44 atoms, 16 k-points, bands at 1 k-point, spin-polarised): 43 s on 16 vCPUs (AMD EPYC).", "HSE06 single point, 3 runs (4 k-points, spin-polarised, cell with vacuum): from 2.8 min (88 atoms) to 22 min (176 atoms) on 16 vCPUs (AMD EPYC), summing to 46 min.", "Together these used 38 vCPU-hours.", "These runs were for 3 cuts of its faces together."]}}